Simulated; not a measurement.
{"formula": "Tl2Cr2O7", "space_group": "P-1", "property": "a calculation that gave no result", "of": {"calculation": "a search for hops in a learned potential", "settings": {"ion": "O", "by": "vacancy"}}, "method": {"name": "a search for hops in a learned potential, for the crystal as relaxed in r²SCAN", "program": "UPET 0.3.1, and the DFT code"}, "notes": ["The remaining notes are on the crystal's structure and ground state.", "The gap in r²SCAN is typically 20 to 30% too narrow, by our tests."], "structure": {"cell": {"a": 7.302, "b": 7.454, "c": 7.689, "alpha": 109.15, "beta": 91.57, "gamma": 109.14}, "sites": [["Tl", "2i", 0.1204, 0.0077, 0.2539], ["Tl", "2i", 0.3098, 0.5848, 0.7331], ["Cr", "2i", 0.1973, 0.5149, 0.247], ["Cr", "2i", 0.4205, 0.1243, 0.7785], ["O", "2i", 0.025, 0.3291, 0.0949], ["O", "2i", 0.1006, 0.6575, 0.3887], ["O", "2i", 0.2652, 0.1551, 0.6473], ["O", "2i", 0.3117, 0.425, 0.3618], ["O", "2i", 0.3249, 0.0871, 0.9549], ["O", "2i", 0.365, 0.6533, 0.1344], ["O", "2i", 0.4816, 0.9338, 0.6656]], "relaxed_in": "r²SCAN", "starting_structure": "a measured one from the Crystallography Open Database"}, "ground_state": {"method": "r²SCAN", "program": "dft", "energy_above_hull_meV_per_atom": 0, "magnetic_order": "none"}, "notes_on_the_results": {"notes": ["No barrier is given for O by vacancies, since the search in the learned potential failed to reach the saddle of a hop that may decide the barrier, and a second search, in PET-OMat, gave no sound path either. So DFT had no sound path to calculate. The search ran in the learned potential PET-MAD, in a supercell of 88 atoms that repeats every 10.7 Å, with the crystal's lattice held. The vacancy and its saddles were then relaxed again in a cell of 264 atoms (15.1 Å), whose energies are given. The potential has no notion of charge. The vacancy is split, with one O between two empty sites, O5 and O7, that lie 2.63 Å apart (that O has 1 Cr at 1.58 Å). It is 0.01 eV higher when spread out, with 3 O atoms off their sites in place of 4, whose sites span 7.37 Å; 0.01 eV higher when spread out, with 2 O atoms off their sites in place of 3, whose sites span 4.98 Å; 0.22 eV higher when spread out, with 2 O atoms off their sites in place of 3, whose sites span 10.87 Å (1 atom of Cr has moved 1.0 Å); and 0.24 eV higher when spread out, with 2 O atoms off their sites in place of 3, whose sites span 8.39 Å (1 atom of Cr has moved 1.2 Å). A plain vacancy at O1 or O2 or O3 or O4 or O6 or O7 isn't stable. Energies are counted from the vacancy's lowest form. The vacancy's lowest hops are one from the split form on O5/O7 to the spread-out form on O5/O7/O7, of 0.76 Å, with its saddle at 0.31 eV (2.03 in the smaller cell); one from the spread-out form on O1/O6/O7 to the spread-out form on O1/O6/O7, in which 5 atoms move, but not in step, by 3.43, 0.96, 0.96, 0.92 and 0.92 Å, at 0.52 eV; one from the spread-out form on O1/O6/O7 to the split form on O1/O4, in which 4 atoms move, but not in step, by 2.63, 2.57, 0.96 and 0.92 Å, at 0.54 eV; one from the spread-out form on O5/O7/O7 to the spread-out form on O1/O2/O6/O7, in which 5 atoms move, but not in step, by 1.99, 1.88, 1.26, 0.81 and 0.76 Å, at 0.80 eV; one from the spread-out form on O5/O7/O7 to the spread-out form on O3/O3/O5/O6/O7, in which 5 atoms move, but not in step, by 2.63, 1.11, 0.91, 0.84 and 0.76 Å, at 0.95 eV in the smaller cell. A saddle that is given only for the smaller cell couldn't be followed into the larger. Of 80 candidate hops, 21 were followed to a saddle. The search dropped 5 of the 80 beforehand, for lying over about 8 eV halfway or for sliding to another resting place. As the potential relaxes them, without DFT, the hops that it followed to a saddle cross the crystal along [−1 1 1] at 0.98 eV, which is at best an upper limit. That figure doesn't count as a value. Halfway along, and roughly relaxed by the potential in the smaller cell, 4 hops whose saddles weren't reached lie at 0.02 eV, 0.37 eV, 0.44 eV and 0.53 eV. The search broke down there, so that is no result. The search was then repeated with PET-OMat as the potential. As the potential relaxes them, without DFT, the hops that it followed to a saddle cross the crystal along [011] at 0.50 eV, which is at best an upper limit. That figure doesn't count as a value. Halfway along, and roughly relaxed by the potential in the smaller cell, 2 hops whose saddles weren't reached lie at 0.26 eV and 1.94 eV. The search broke down there, so that is no result. Every barrier, place, length and energy here, but the perfect crystal's, comes from structures that the learned potential relaxed and DFT didn't. Fixed settings of the search for hops, unless a run says otherwise: BFGS relaxes the defect's forms to 0.015 eV/Å or for 150 steps, whichever comes first. Each hop is first relaxed halfway along, in up to 5 of the roomiest ways past the atoms in between. Only hops that may bear on a barrier, and a few more, get a band, by one of those ways. Another way gets one only if its middle lies below that band's top, so a lower way can be missed. A band starts with 5 to 9 images between its ends, and has springs of 1 eV/Å² and the improved tangent. FIRE moves it to 0.3 eV/Å or for 25 steps, and then, with its top image climbing and looser limits for the others, to 0.04 eV/Å or for 80 steps. A band that passes a resting place is split there. A top image that hasn't settled is then moved on its own, by BFGS. A hop is given up if its ends relax to other places, if over 0.12 eV/Å is left on its top image, or if an atom jumps over 2.2 Å between images. In a larger cell BFGS relaxes each form and saddle to 0.01 eV/Å or for 110 steps, with a saddle kept from moving along its unstable mode, or along its band if none is found. It counts as lost there if its fastest atom's distance to one of its 4 nearest neighbours changes by over 0.3 Å. Any band still running 120 minutes into the search is stopped, and so is any relaxation at 180 minutes. Fixed settings of the denser bands in PET-MAD: up to 12 hops that still have no saddle, and may decide the easiest path or the barrier that was asked for, get such bands from two starts, and keep the lower. Those have 7 to 35 images between their ends, whatever number the run has set, and springs of 5 eV/Å². FIRE moves them whole for up to 250 steps, and only then do their top images climb, by BFGS. They are given up 220 minutes into the search, and in this potential the search's other two limits on time are 180 minutes longer than usual. Within one search, any second potential only recalculates the energies, with no atom moved, and its figures aren't given here."]}, "run_times": {"this_calculation": ["The learned potential PET-MAD, relaxations and nudged elastic bands for a vacancy's hops, then single points of the smaller cell in PET-OMat (87 atoms, at least 21 paths, minima and saddles relaxed again with 263 atoms): 4.6 h on 16 vCPUs (AMD EPYC).", "The learned potential PET-OMat, relaxations and nudged elastic bands for a vacancy's hops, then single points of the smaller cell in PET-MAD (87 atoms, at least 18 paths, minima and saddles relaxed again with 263 atoms): 4.5 h on 16 vCPUs (AMD EPYC).", "Together these used 145 vCPU-hours."]}}